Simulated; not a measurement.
{"formula": "NiMn5Br12", "space_group": "C2/m", "property": "magnetic ordering temperature, exchange couplings and magnons", "method": {"name": "r²SCAN+U+rVV10 (U = 2.4 eV on Ni and 1.7 eV on Mn) fit to collinear orders' energies, with a classical Monte Carlo", "program": "The DFT code and UppASD 6.0.2", "known_error": "On oxides and fluorides with a U it was mostly too low, and came within a quarter of the measured ordering temperature for 7 of 9 in our first test but only 1 of 11 in a second, where it gave 0.1 to 2 times the measured one, and it was far too high for a ferromagnetic iodide."}, "notes": ["These values belong to the calculated collinear order, which may well not be the real one, and another order would have others.", "The couplings are from the energies of collinear orders, with the relaxed crystal held. 22 runs were made, in cells of up to 36 atoms. The k-meshes have 12 to 24 points.", "The model leaves out anisotropy, which can hold a collinear order against a small gain.", "The Curie–Weiss temperature is much rougher than an ordering temperature, and can have the wrong sign where couplings compete.", "A coupling's neighbours are the number of such pairs that an atom of its first site has, on average.", "With a U the couplings and magnons may still be too strong. Classical spins order too low, which can hide that in the temperature.", "An element's sites are numbered as they come in the structure.", "The remaining notes are on the crystal's structure and ground state.", "In our tests on five chlorides and bromides, the gap in r²SCAN with a U was up to 1.5 eV too narrow.", "r²SCAN+U+rVV10 can choose the wrong magnetic order, or give one to a crystal that really has none."], "caution": "Some of these results are doubtful; see the notes after them.", "values": {"curie_temperature_K": null, "mean_field_temperature_K": null, "curie_weiss_temperature_K": -15, "model_keeps_the_order": false, "magnon_bandwidth_meV": null, "mean_spins_with_what_they_induce_μB": {"Ni": 2.0, "Mn1": 5.0, "Mn2": 5.0, "Mn3": 5.0}, "chief_couplings": [{"pair": "Mn3–Mn3", "distance_Å": 3.82, "neighbours": 2, "spins": "parallel", "J_meV": 0.47}, {"pair": "Mn2–Mn2", "distance_Å": 3.83, "neighbours": 1, "spins": "opposed", "J_meV": -1.1}, {"pair": "Ni–Mn2", "distance_Å": 3.83, "neighbours": 2, "spins": "half opposed", "J_meV": -1.5}, {"pair": "Mn1–Mn3", "distance_Å": 3.83, "neighbours": 4, "spins": "parallel", "J_meV": 0.6}, {"pair": "Mn1–Mn3", "distance_Å": 3.83, "neighbours": 2, "spins": "parallel", "J_meV": -0.5}, {"pair": "Ni–Mn1", "distance_Å": 6.62, "neighbours": 2, "spins": "opposed", "J_meV": -0.37}, {"pair": "Ni–Mn3", "distance_Å": 6.62, "neighbours": 4, "spins": "opposed", "J_meV": -0.27}, {"pair": "Mn1–Mn2", "distance_Å": 6.62, "neighbours": 4, "spins": "half opposed", "J_meV": -0.14}, {"pair": "Mn2–Mn3", "distance_Å": 6.62, "neighbours": 2, "spins": "half opposed", "J_meV": -0.16}, {"pair": "Mn2–Mn3", "distance_Å": 6.62, "neighbours": 2, "spins": "half opposed", "J_meV": -0.12}, {"pair": "Ni–Ni", "distance_Å": 6.63, "neighbours": 2, "spins": "parallel", "J_meV": 4.5}, {"pair": "Ni–Ni", "distance_Å": 6.63, "neighbours": 4, "spins": "parallel", "J_meV": -0.6}, {"pair": "Mn1–Mn1", "distance_Å": 6.63, "neighbours": 2, "spins": "parallel", "J_meV": -8.0}]}, "structure": {"cell": {"a": 6.628, "b": 11.48, "c": 12.668, "beta": 100.04}, "sites": [["Ni", "2a", 0, 0, 0], ["Mn", "2d", 0, 0.5, 0.5], ["Mn", "4g", 0, 0.3333, 0], ["Mn", "4h", 0, 0.1669, 0.5], ["Br", "4i", 0.1262, 0, 0.3778], ["Br", "4i", 0.2802, 0, 0.8818], ["Br", "8j", 0.1992, 0.1598, 0.1182], ["Br", "8j", 0.1255, 0.3332, 0.3769]], "relaxed_in": "r²SCAN+U+rVV10 (U = 2.4 eV on Ni and 1.7 eV on Mn)", "starting_structure": "a guess, made by putting other elements into another crystal's structure, and relaxing or resizing it with learned potentials"}, "ground_state": {"method": "r²SCAN+U+rVV10", "program": "dft", "energy_above_hull_meV_per_atom": 5, "magnetic_order": "ferrimagnetic", "kind_of_order_is_decided_in_this_method": false}, "notes_on_the_results": {"notes": ["They are fitted to E = −Σ J e·e over pairs of unit vectors, so a positive J favours parallel spins. There are 16 couplings, out to 6.6 Å, which take in those of longer bonds. Of the couplings, 3 are too small to tell from none, and taken as none. The fit has no separate term for 5 bonds within that reach, the shortest at 6.63 Å, so their couplings are either missing or taken in by others. The fit misses the energies by 0.07 meV per spin, where those energies span 2.0 meV per spin. So large a misfit could hide weak couplings that matter, so the results are rough.", "All of one atom's couplings add up to: Ni +8.36, Mn1 −13.9, Mn2 +1.07, Mn3 +2.20 meV. In such a sum each counts as positive where it favours this order. In the model, parallel spins lie 1.7 meV per spin above this order, with the structure held.", "Cooled in UppASD, the model ends in a spiral or canted state, 3.0 meV per spin below this order. That gain is 97.2% of the cooled state's energy. In that state the Mn1–Mn1 pairs at 6.63 Å that are parallel in this order have a mean cosine of −1.00, and the Ni–Ni pairs at 6.63 Å that are parallel in this order have a mean cosine of −0.22.", "In a classical Monte Carlo (UppASD) the cooled state orders at 13 K, against 62 K in mean field. Since that state isn't the collinear order that was calculated, neither of its temperatures is given as a value. In one direction its order has next to no stiffness, since its layers or chains are hardly coupled or since couplings cancel, and a lone layer or chain of such spins never quite orders. So the Monte Carlo's figure is only an estimate: the temperature at which the order spreads across the finite sample that was simulated, or across one of its layers. Whether and where the real crystal orders would depend on its anisotropy and on quantum fluctuations, which are left out. In a ferrimagnet the Curie–Weiss temperature describes only the susceptibility far above the transition, and says little about the transition itself.", "With the same couplings, quantum spins that all had one S would have mean-field and Curie–Weiss temperatures (S + 1)/S times as large as these classical ones. But the model's moments differ in size, and if the real spins do too, no such factor holds.", "The remaining notes are on the crystal's structure and ground state.", "The magnetic order is undecided, since the lowest states are too close to rank with confidence."]}, "run_times": {"this_property": ["r²SCAN+U+rVV10 single point, 22 runs (spin-polarised): from 10 s (18 atoms, 24 k-points) to 33 s (36 atoms, 12 k-points) on 16 vCPUs (Intel Xeon), summing to 6.7 min.", "UppASD, classical Heisenberg Monte Carlo temperature scan with the model's ground state (6 spins and 33 couplings per cell, supercells of some thousands of spins): 1.9 min on 16 vCPUs (Intel Xeon).", "Together these used 2.3 vCPU-hours."]}}